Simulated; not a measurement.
{"formula": "PtCu2Au6", "space_group": "C2/m", "property": "plasma frequency and Fermi velocity", "method": {"name": "r²SCAN", "program": "The DFT code and BoltzTraP2 26.3.1", "known_error": "In our tests on 28 metals, its plasma frequencies missed the measured ones by 13% in the median and were mostly too high, most of all in the magnets Fe and FeSn, at 1.7 and 2.6 times the measured."}, "notes": ["BoltzTraP2 interpolated the bands from 8672 irreducible k-points. The sums over the Fermi surface are at 300 K, without spin–orbit coupling. The plasma frequency is Drude's, unscreened. All electrons are taken to have one mean free path λ, which isn't calculated. Correlations that make electrons heavier are left out."], "values": {"plasma_frequency_eV": 6.93, "rms_fermi_velocity_1e5_m_per_s": 9.75, "resistivity_times_mean_free_path_1e-16_ohm_m2": 10.3, "lowest_plasma_frequency_eV": 6.57, "highest_plasma_frequency_eV": 7.26, "resistivity_times_mean_free_path_along_best_axis_1e-16_ohm_m2": 9.56, "resistivity_times_mean_free_path_along_worst_axis_1e-16_ohm_m2": 11.0}, "structure": {"cell": {"a": 9.039, "b": 4.04, "c": 8.463, "beta": 111.63}, "sites": [["Pt", "2a", 0, 0, 0], ["Cu", "4i", 0.3416, 0, 0.4436], ["Au", "4i", 0.0207, 0, 0.3481], ["Au", "4i", 0.3185, 0, 0.7599], ["Au", "4i", 0.3385, 0, 0.1171]], "relaxed_in": "r²SCAN", "starting_structure": "a calculated one from the Alexandria database"}, "ground_state": {"method": "r²SCAN", "program": "dft", "energy_above_hull_meV_per_atom": 48, "magnetic_order": "none"}, "notes_on_the_results": {"notes": ["The plasma frequency is 7.26 eV at 6° from a, 6.94 along b and 6.57 at 6° from the normal to the ab plane, with a root mean square of 6.93. On their own k-mesh, these sums have 0.31 states per eV and atom at the Fermi level.", "The resistivity times λ is 9.56 × 10⁻¹⁶ Ω m² at 5° from a, 10.5 along b and 11.0 at 5° from the normal to the ab plane, with a harmonic mean of 10.3."]}, "run_times": {"this_property": ["r²SCAN single point with band energies, 20 runs (9 atoms, 320 k-points): from 11 s (bands at 148 k-points) to 39 s (bands at 1,040 k-points) on 16 vCPUs, summing to 7.4 min.", "BoltzTraP2, band interpolation and Boltzmann transport, 4 runs (9 atoms, 5 bands): from 14 s (404 irreducible k-points) to 61 s (3,120 irreducible k-points) on 4 vCPUs (Intel Xeon), summing to 1.8 min.", "BoltzTraP2, band interpolation and Boltzmann transport (9 atoms, 5 bands, 8,672 irreducible k-points): 3.9 min on 32 vCPUs (AMD EPYC).", "Together these used 4.2 vCPU-hours."]}}